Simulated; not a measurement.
{"formula": "Sr12Au6In", "space_group": "Im-3", "property": "Mössbauer parameters", "of": {"nucleus": "197Au"}, "method": {"name": "r²SCAN", "program": "dft", "known_error": "Those of linear gold(I) were 11 to 38% too small, and those of square-planar gold(III) up to 1.9 mm/s off, most of all where the measured one is near zero."}, "notes": ["Spin–orbit coupling is left out, which can move the gradients at and beside Au and In. In our tests it moved some heavy elements' by next to nothing, and Bi's in Bi₂Se₃ by over half.", "The line was fitted to shifts from −1.47 to +2.45 mm/s, so one outside that range may be further off."], "values": {"sites": {"Au": {"isomer_shift_mm_per_s": null, "quadrupole_splitting_mm_per_s": 1.93, "Vzz_1e21_V_per_m2": 17.9, "asymmetry": 0.28, "Vzz_axis": "along ⟨100⟩"}}}, "structure": {"cell": {"a": 11.135}, "sites": [["Sr", "24g", 0, 0.1778, 0.3025], ["Au", "12e", 0.1271, 0, 0.5], ["In", "2a", 0, 0, 0]], "relaxed_in": "r²SCAN", "starting_structure": "a calculated one from the Alexandria database"}, "ground_state": {"method": "r²SCAN", "program": "dft", "energy_above_hull_meV_per_atom": 58, "magnetic_order": "none"}, "notes_on_the_results": {"notes": ["The parameters are for atoms at rest. Velocities are for the γ ray of 77.3 keV. The splitting has the sign of eQVzz, for the ground level's tabulated quadrupole moment Q of +547 mb (Stone, IAEA, INDC(NDS)-0833, 2021).", "At Au the isomer shift comes out as +7.00 mm/s.", "By Löwdin's projections in the DFT code, Au's d orbitals hold 9.70 electrons, and dxy + dx²−y² − (dxz + dyz)/2 − dz² is 0.00, with z along the axis of Vzz. These counts move charge from anions to cations, so they compare only between sites with like neighbours, and to about 0.03 electron. A positive imbalance makes Vzz more positive, but uneven p orbitals, which aren't counted, often outweigh it.", "The isomer shift is against a source in Pt, from the density at the nucleus by a straight line that is fitted to the measured shifts of 12 sites. It misses those by nearly a fifth of their range, so the shift isn't given as a value."]}, "run_times": {"this_property": ["r²SCAN single point with electric field gradients (19 atoms, 256 k-points): 43 s on 4 vCPUs (Intel Xeon).", "r²SCAN single point with electric field gradients on a coarser k-mesh as a check (19 atoms, 5×5×5 k-mesh): 49 s on 4 vCPUs (Intel Xeon).", "r²SCAN single point (19 atoms, 5×5×5 k-mesh): 43 s on 4 vCPUs (Intel Xeon).", "Together these used 9.0 vCPU-minutes."]}}